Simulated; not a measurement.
{"formula": "Hg2WO4", "space_group": "C2/c", "property": "electric field gradients and quadrupole couplings", "method": {"name": "r²SCAN", "program": "dft", "known_error": "These runs use's own PAW data, which differ from the ground state's."}, "notes": ["The gradients are for atoms at rest. Vzz is the tensor's principal value of largest size. A coupling is the size of eQVzz/h, for the isotope's tabulated quadrupole moment Q (Stone, IAEA, INDC(NDS)-0833, 2021). A site's number counts its element's sites in the structure's order.", "Spin–orbit coupling is left out, which can move the gradients at and beside Hg and W. In our tests it moved some heavy elements' by next to nothing, and Bi's in Bi₂Se₃ by over half.", "We haven't compared a gradient at Hg and W with measurement, so the known error doesn't cover it.", "The remaining notes are on the crystal's structure and ground state.", "The gap in r²SCAN is typically 20 to 30% too narrow, by our tests."], "caution": "Some of these results are doubtful; see the notes after them.", "values": {"sites": {"Hg": {"Vzz_1e21_V_per_m2": -43.9, "asymmetry": 0.17, "Vzz_axis": "at 12° to its shortest bond (to O)", "isotope": "201Hg", "quadrupole_coupling_size_MHz": 411, "highest_NQR_line_MHz": 206}, "W": {"Vzz_1e21_V_per_m2": 16.7, "asymmetry": 0.88}, "O1": {"Vzz_1e21_V_per_m2": 6.1, "asymmetry": 0.87, "isotope": "17O", "quadrupole_coupling_size_MHz": 3.77, "highest_NQR_line_MHz": 1.02}, "O2": {"Vzz_1e21_V_per_m2": 1.28, "asymmetry": 0.77, "isotope": "17O", "quadrupole_coupling_size_MHz": 0.789, "highest_NQR_line_MHz": 0.217}}}, "structure": {"cell": {"a": 8.793, "b": 11.67, "c": 4.934, "beta": 114.98}, "sites": [["Hg", "8f", 0.1416, 0.1109, 0.4785], ["W", "4e", 0, 0.5981, 0.25], ["O", "8f", 0.1328, 0.4514, 0.1496], ["O", "8f", 0.1426, 0.3075, 0.7018]], "relaxed_in": "r²SCAN", "starting_structure": "a calculated one from the Materials Project"}, "ground_state": {"method": "r²SCAN", "program": "dft", "energy_above_hull_meV_per_atom": 0, "magnetic_order": "none"}, "notes_on_the_results": {"notes": ["Where the asymmetry is near 1, Vzz's sign and axis say little.", "The remaining notes are on the crystal's structure and ground state.", "An estimate puts this formula's other structure higher. It rests on a stored DFT result in the DFT code's r²SCAN+rVV10, shifted by a fit to the scale of the DFT code's r²SCAN. Only the shift depends on a structure that a learned potential relaxed."]}, "run_times": {"this_property": ["r²SCAN single point with electric field gradients (14 atoms, 200 k-points): 49 s on 4 vCPUs (Intel Xeon)."]}}